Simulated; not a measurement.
{"material": "amorphous Zn₆₉In₃₁ oxide", "family": "amorphous oxide semiconductors", "design": {"base": "Zn", "second": "In", "second_percent": 31, "third": null, "third_percent": 0, "fourth": null, "fourth_percent": 0}, "nominal_atomic_percent": {"In": 14.39, "O": 53.6, "Zn": 32.02}, "method": "One cell of this glass, which learned potentials quenched from the melt and DFT then relaxed. One cell's values scatter about the glass's. Springs kept the hot anions from pairing. So fast a quench leaves more disorder than a real glass has, and the composition may really crystallise or unmix. VASP then calculated the cells in r²SCAN+rVV10 at one k-point, without spin. A cell counts as relaxed if no force is over 0.15 eV/Å. A learned potential proposes how the ions follow a strain or a field, and directions in which it slides are pinned. That can leave one cell's modulus a fifth too high. The moduli are Voigt's averages, an upper bound. Neighbours are counted within 1.32 times the cation's usual distance to its three nearest anions, and their means are over the cations. The mean bond length averages each kind of bond's median. The formation energy is from the elements' crystals and molecules, whose runs had their own cutoff and k-meshes, with no correction. The electrons' responses are plain r²SCAN's. ε∞ is from our DFT code, by perturbation theory on a 3×3×3 mesh, with the cells as VASP had relaxed them. The ions' part of κ is VASP's, with Born charges from a finite field at one k-point. The spectrum is VASP's, of independent electrons on a 3×3×3 mesh, with the empty bands raised by HSE06's shift. Tauc's line is fitted where α is 30,000 to 200,000 per cm, and no gap is given where it ends well below the cells' lowest transitions. The index is at 633 nm, from our DFT code's ε∞, with that spectrum's dispersion.", "check_against_measurements": {"summary": "Against measurements on dense films and bulk glasses of oxides and oxynitrides, this method's mean error, and its root-mean-square error in a change, were: density 1% low and 5% (45 cases); Young's modulus 18% low and 21% (29 cases); index 1% high and 3% (34 cases); dielectric constant κ 3% low and 37% (76 cases); Tauc gap 13% low and 23% (31 cases, and 1 with no value). Over amorphous materials of all sorts, they were 1% high and 2% for 50 bond lengths, and 1% high and 13% for 53 coordination numbers. No formation energy or thermal conductivity was compared. Those cases had ε∞ from VASP's finite field at one k-point, so the index and κ with our DFT code's ε∞ haven't been compared with measurements.", "properties": {"density": {"bar": "met", "least_change_taken_as_resolved": "12%"}, "Young's modulus": {"bar": "missed, with an error in a change of 21% (23% among films), against a bar of 11% and 64% for predicting no change", "least_change_taken_as_resolved": "26%"}, "refractive index": {"bar": "missed, with an error in a change of 4.1% among films, against a bar of 3.5% and 19% for predicting no change", "least_change_taken_as_resolved": "7%"}, "dielectric constant κ": {"bar": "missed, with an error in a change of 37% (45% among films), against a bar of 15% and 90% for predicting no change", "least_change_taken_as_resolved": "57%"}, "mean bond length": {"bar": "missed, with an error in a change of 2.7% among films, against a bar of 2% and 22% for predicting no change", "least_change_taken_as_resolved": "4%"}, "mean coordination number": {"bar": "missed, with an error in a change of 13% (15% among films), against a bar of 10% and 69% for predicting no change", "least_change_taken_as_resolved": "17%"}}}, "atoms_in_the_cell": {"In": 14, "O": 53, "Zn": 32}, "density_g_per_cm3": 5.955, "youngs_modulus_gpa": 94.511, "mean_coordination": 4.522, "mean_bond_length_angstrom": 2.047, "formation_energy_ev_per_atom": -1.608, "static_dielectric_constant": 13.321, "refractive_index": 2.211, "bulk_modulus_gpa": 102.16, "shear_modulus_gpa": 35.113, "electronic_dielectric_constant": 4.423, "hse06_gap_between_levels_at_gamma_ev": 2.134, "failures": [], "structure_from_the_learned_potential": {"cubic_cell_side_angstrom": 10.85, "positions_angstrom": {"In": [[10.296, 6.751, 7.189], [0.388, 10.753, 4.623], [5.416, 0.742, 3.111], [7.565, 4.896, 6.388], [8.563, 9.821, 9.479], [3.501, 9.708, 10.537], [2.288, 1.554, 0.936], [9.98, 5.148, 4.091], [1.749, 7.449, 4.818], [0.531, 4.125, 9.578], [2.356, 2.668, 4.119], [5.227, 2.555, 5.928], [1.998, 4.695, 6.707], [4.854, 5.667, 5.655]], "O": [[9.108, 5.134, 7.685], [0.279, 4.128, 2.666], [9.548, 0.89, 5.477], [7.474, 9.057, 5.325], [5.803, 4.051, 7.324], [8.827, 7.834, 8.529], [1.56, 0.171, 6.546], [3.783, 0.248, 1.542], [7.397, 10.171, 7.757], [2.503, 6.554, 2.981], [10.561, 2.534, 8.264], [3.544, 3.99, 5.399], [4.492, 1.192, 7.402], [1.001, 5.811, 8.283], [3.0, 3.22, 2.092], [2.019, 9.42, 4.28], [6.896, 10.665, 1.812], [6.064, 2.436, 1.981], [2.298, 3.363, 8.401], [9.859, 9.553, 3.443], [4.535, 8.041, 0.927], [1.065, 2.944, 5.764], [10.546, 6.78, 2.421], [6.248, 4.23, 4.794], [0.459, 2.37, 0.221], [8.954, 3.643, 5.195], [5.408, 6.962, 4.096], [5.271, 9.339, 9.499], [8.858, 1.703, 2.376], [2.684, 0.719, 9.887], [4.529, 9.317, 6.554], [3.914, 1.314, 4.585], [8.29, 0.964, 10.189], [3.077, 6.659, 6.256], [1.131, 1.237, 3.048], [0.571, 5.825, 5.468], [5.401, 5.188, 1.855], [9.624, 4.874, 10.432], [1.595, 5.724, 0.258], [7.434, 7.655, 2.022], [4.135, 6.434, 8.967], [6.34, 6.655, 6.821], [1.807, 9.132, 1.019], [4.82, 3.277, 10.088], [10.633, 10.391, 9.118], [2.281, 8.602, 8.92], [8.248, 5.066, 2.538], [0.077, 8.504, 6.199], [6.706, 6.021, 10.064], [8.728, 6.566, 5.048], [6.695, 1.286, 4.914], [9.446, 9.439, 0.581], [4.882, 9.571, 3.416]], "Zn": [[9.273, 8.48, 4.934], [1.995, 4.867, 1.975], [3.806, 2.125, 8.998], [1.353, 7.326, 1.519], [1.452, 1.813, 7.534], [5.55, 8.726, 4.996], [8.47, 5.966, 9.33], [2.293, 6.656, 9.553], [0.416, 9.678, 10.751], [6.65, 3.997, 2.967], [8.797, 10.605, 2.18], [7.838, 0.02, 5.97], [9.932, 5.228, 1.35], [4.372, 6.729, 2.42], [5.999, 8.984, 1.819], [9.309, 8.119, 1.981], [7.352, 8.206, 7.181], [3.022, 9.758, 2.715], [5.304, 4.811, 9.043], [3.789, 7.911, 7.67], [8.364, 2.062, 4.2], [10.068, 1.451, 9.751], [5.412, 7.475, 10.064], [10.589, 2.363, 2.082], [3.416, 10.792, 5.948], [10.042, 2.624, 6.421], [7.319, 1.545, 0.819], [5.487, 10.49, 7.98], [0.982, 9.582, 7.762], [7.045, 5.936, 1.088], [7.293, 6.719, 3.747], [4.69, 3.582, 1.053]]}}, "structure_relaxed_by_dft": {"cubic_cell_side_angstrom": 10.824, "positions_angstrom": {"In": [[10.264, 6.741, 7.17], [0.398, 10.728, 4.616], [5.396, 0.742, 3.094], [7.548, 4.864, 6.385], [8.522, 9.788, 9.46], [3.504, 9.697, 10.509], [2.277, 1.549, 0.929], [9.953, 5.128, 4.095], [1.733, 7.434, 4.801], [0.533, 4.123, 9.56], [2.337, 2.67, 4.103], [5.21, 2.547, 5.908], [1.991, 4.687, 6.699], [4.83, 5.664, 5.624]], "O": [[9.101, 5.109, 7.667], [0.3, 4.106, 2.694], [9.531, 0.877, 5.463], [7.456, 9.025, 5.296], [5.836, 3.979, 7.332], [8.801, 7.809, 8.507], [1.557, 0.174, 6.527], [3.783, 0.255, 1.519], [7.384, 10.139, 7.729], [2.501, 6.546, 2.973], [10.552, 2.539, 8.247], [3.535, 3.986, 5.385], [4.467, 1.184, 7.373], [0.99, 5.811, 8.272], [2.996, 3.208, 2.085], [2.023, 9.398, 4.278], [6.888, 10.641, 1.814], [6.042, 2.44, 1.983], [2.306, 3.372, 8.395], [9.857, 9.527, 3.428], [4.507, 8.035, 0.909], [1.068, 2.932, 5.756], [10.53, 6.757, 2.444], [6.226, 4.226, 4.79], [0.46, 2.377, 0.215], [8.924, 3.624, 5.186], [5.396, 6.955, 4.085], [5.297, 9.34, 9.5], [8.827, 1.703, 2.358], [2.662, 0.72, 9.844], [4.522, 9.288, 6.543], [3.897, 1.318, 4.561], [8.241, 0.965, 10.146], [3.059, 6.648, 6.24], [1.13, 1.222, 3.025], [0.571, 5.81, 5.459], [5.389, 5.191, 1.853], [9.594, 4.849, 10.418], [1.57, 5.708, 0.264], [7.413, 7.635, 2.009], [4.117, 6.412, 8.947], [6.31, 6.611, 6.82], [1.8, 9.128, 1.016], [4.821, 3.258, 10.07], [10.583, 10.377, 9.083], [2.284, 8.594, 8.912], [8.238, 5.05, 2.542], [0.08, 8.494, 6.184], [6.684, 5.996, 10.036], [8.705, 6.543, 5.057], [6.671, 1.278, 4.894], [9.419, 9.405, 0.571], [4.865, 9.552, 3.397]], "Zn": [[9.258, 8.454, 4.914], [2.003, 4.859, 1.978], [3.812, 2.118, 8.971], [1.347, 7.328, 1.517], [1.465, 1.795, 7.545], [5.53, 8.717, 4.979], [8.449, 5.94, 9.306], [2.28, 6.649, 9.539], [0.414, 9.672, 10.711], [6.627, 3.991, 2.966], [8.785, 10.578, 2.182], [7.82, 0.013, 5.948], [9.929, 5.209, 1.354], [4.366, 6.74, 2.409], [5.986, 8.965, 1.802], [9.289, 8.086, 1.972], [7.316, 8.175, 7.156], [3.004, 9.729, 2.694], [5.296, 4.791, 9.01], [3.781, 7.884, 7.648], [8.348, 2.045, 4.188], [10.016, 1.465, 9.724], [5.406, 7.458, 10.032], [10.555, 2.362, 2.075], [3.408, 10.76, 5.925], [10.021, 2.613, 6.41], [7.297, 1.548, 0.817], [5.477, 10.466, 7.954], [0.973, 9.569, 7.748], [7.045, 5.909, 1.079], [7.279, 6.704, 3.739], [4.675, 3.591, 1.054]]}}, "run_times": ["r²SCAN response to a field in our DFT code, 4 runs (97 to 99 atoms): 28 to 33 s each on one H100."]}